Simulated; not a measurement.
{"formula": "Hf3N4", "space_group": "I-43d", "property": "point defect", "of": {"defect": "interstitial Hf"}, "method": {"name": "r²SCAN supercell at one k-point, searched from several starting structures in PBEsol, corrected for its size, and set against HSE06's band edges", "program": "VASP 6.6.1, with our DFT code for the band edges and the permittivity, and pydefect 0.10.1 for the correction", "known_error": "This sort of defect wasn't checked systematically, but donors' levels deeper than 0.1 eV were 0.4 eV from measured ones on average, and anion vacancies' 0.6 eV; formation energies were 0.5 eV off for Schottky and Frenkel pairs, nearly all in halides, and a like calculation of neutral oxygen vacancies was 0.8 eV off."}, "notes": ["Where Hf has a partly filled d or f shell, its levels are less sure, since r²SCAN misplaces such a shell.", "The remaining notes are on the crystal's structure and ground state.", "The measured crystal that matches it was made under high pressure, and may be only metastable at normal pressure.", "A real form can lie above another if it is made at high pressure or temperature. DFT can also misrank two forms, as r²SCAN puts rutile above anatase, and hcp Co above bcc.", "The gap in r²SCAN is typically 20 to 30% too narrow, by our tests.", "With spin–orbit coupling a gap in r²SCAN is usually too narrow, so it needn't be nearer the real one than the gap without."], "caution": "Some of these results are doubtful; see the notes after them.", "structure": {"cell": {"a": 6.708}, "sites": [["Hf", "12a", 0.375, 0, 0.25], ["N", "16c", 0.0649, 0.0649, 0.0649]], "relaxed_in": "r²SCAN", "starting_structure": "a measured one from the Crystallography Open Database"}, "values": {"host_band_gap_eV": 1.95, "stable_charges": [4, 2, 1, -1], "further_charges_may_be_stable": true, "transition_levels": [{"charges": "+4/+2", "above_valence_band_eV": 0.89, "below_conduction_band_eV": 1.06}, {"charges": "+2/+1", "above_valence_band_eV": 1.79, "below_conduction_band_eV": 0.15}, {"charges": "+1/-1", "above_valence_band_eV": null, "below_conduction_band_eV": null}], "formation_energy_with_fermi_level_at_valence_band_top_eV": {"+4": 10.6, "+3": 11.8, "+2": 12.37, "+1": 14.17, "0": 16.07, "-1": 17.89, "-2": 19.94}, "formation_energy_with_fermi_level_in_mid_gap_eV": 14.32, "growth_for_these_energies": {"chemical_potentials_from_elements_at_0_K_eV": {"Hf": -4.17}, "in_equilibrium_with": ["solid Hf₄N₅ from Alexandria"]}, "unpaired_electrons": {"+4": 0, "+2": 0, "+1": 1, "-1": 1}, "capture_of_a_carrier": {"charge_before": 3, "captures": "hole", "zero_phonon_line_eV": 1.2, "relaxation_energy_eV": 0.34, "mean_phonon_energy_meV": 65, "huang_rhys_factor": null, "classical_barrier_to_nonradiative_capture_eV": 0.54, "emission_peak_if_radiative_eV": 0.86, "emission_width_at_300_K_eV": 0.38}}, "ground_state": {"method": "r²SCAN", "program": "our DFT code", "energy_above_hull_meV_per_atom": 87, "magnetic_order": "none"}, "notes_on_the_results": {"notes": ["Charges from +4 to −2 were calculated, in a supercell of 56 atoms whose images lie 9.5 Å apart. There, at one mean-value k-point, away from Γ, VASP relaxed 18 defect structures with PBEsol, and then, with r²SCAN, the best at each charge that the defect held. A relaxation stops, often at its first step in the second functional, once it is predicted to gain under 4 meV more in the first or 8 meV in the second, and that gain is counted. One that runs out of steps may have up to 50 meV left. The size correction (after Kumagai and Oba) uses a static permittivity of 41.", "Aligned by the mean electrostatic potential, HSE06's valence-band top lies 0.41 eV below r²SCAN's, and its conduction-band bottom 0.18 eV above r²SCAN's, whose gap is 1.36 eV with the supercell's settings. These values leave out spin–orbit coupling, which narrows the ground state's gap by 0.11 eV. Unless it is said below, a deep level stays put while those edges move, so its depth changes by that edge's shift.", "The level (+4/+2) takes more than one electron at once (negative U), and there the charge +3 lies 0.31 eV higher. It isn't clear whether one of its orbitals shifts with a band edge from r²SCAN to HSE06, which leaves its donor level and its acceptor level unsettled.", "At a charge of +4, it has 5 N at 1.83 to 2.21 Å, and one Hf atom has moved 1.1 Å away from it. At a charge of +2, it has 4 N at 1.97 to 2.29 Å, and one Hf atom has moved 1.2 Å away from it. At a charge of +1, with one unpaired electron and 46% of the atoms' spin on two Hf, it has 4 N at 1.97 to 2.28 Å, and one Hf atom has moved 1.2 Å away from it. At a charge of −1, with one unpaired electron and 47% of the atoms' spin on three Hf, it has 4 N at 1.97 to 2.40 Å and 1 Hf at 2.39 Å, and one Hf atom has moved 1.3 Å away from it.", "By these energies the crystal can't form from N₂ at 1000 K and 1 bar (−1.03 eV for N), so the growth that needs the least of that gas is taken, whether or not it is the best. From its element at 0 K, whatever else that would form, it costs 4.17 eV less.", "At a charge of +3 the defect can capture a hole from the valence-band top, which frees 1.20 eV. The atoms then move, by 2.7 amu^½ Å in mass-weighted distance, and give 0.34 eV to phonons, so the emission peaks at 0.86 eV. Of that relaxation, 0.13 eV is the correction for the cell's size, mostly for the ions' polarisation beyond it. The motion and its forces are only those within the cell. By the forces that set off that motion, the phonons' mean energy is 65 meV, and so the Huang–Rhys factor is 5.2. That makes the band 0.35 eV wide at half its height in the cold, and 0.38 eV at 300 K. The two states' parabolas cross 0.54 eV up, which is the classical barrier to capture without light. Any error in HSE06's gap passes into these energies. This capture is at the level (+4/+3), 1.20 eV above the valence-band top and 0.75 eV below the conduction-band bottom. That isn't among the levels above, since the state at a charge of +3 misses being stable by 0.31 eV where it comes nearest. In that state, with one unpaired electron and 62% of the atoms' spin on four Hf, it has 5 N at 1.84 to 2.23 Å, and one Hf atom has moved 1.1 Å away from it. Stiff modes rule the phonons' mean energy, and far softer ones the atoms' motion, so that Huang–Rhys factor can't be trusted. In our tests in GaN, this method's emission peaks were 0.15 to 0.9 eV too low.", "These numbers aren't settled, and are only for information. Counted from the valence-band top, the runs put the level (+1/−1) at 1.86 eV.", "The size correction reaches 1.8 eV, so the energy at a charge of +4 is less sure. Each charge's spin was chosen in PBEsol, at a k-point that splits degenerate levels, so a higher one may be the true one. Only the nearest neighbours are listed, so longer bonds may be left out.", "The remaining notes are on the crystal's structure and ground state.", "The crystal lies 87 meV per atom above another structure of this formula, one from OQMD in space group C2/m."]}, "run_times": {"this_property": ["Our DFT code, HSE06 single point with band energies (14 atoms, 5×5×5 k-mesh, bands at 1 k-point): 54 s on 16 vCPUs (AMD EPYC).", "Our DFT code, r²SCAN single point with band energies (14 atoms, 5×5×5 k-mesh, bands at 4 k-points): 10 s on 4 vCPUs (AMD EPYC).", "Our DFT code, r²SCAN DFPT Γ-point phonons, permittivity and Born charges with their ground state (14 atoms, 6×6×6 k-mesh, further k-points of its own for the field's response): 65 s on 16 vCPUs (AMD EPYC).", "pydefect, finite-size charge corrections, 23 runs: 2 to 3 s each on 4 vCPUs, summing to 55 s.", "Its runs, timed or not, include those on the perfect crystal, and any on an element, but not those behind its hull of competing phases."]}}